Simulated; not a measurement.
{"formula": "SrGe6N8", "space_group": "Imm2", "property": "Seebeck coefficient against doping and temperature", "of": {"carriers": "holes"}, "method": {"name": "Boltzmann equation at a constant relaxation time, on HSE06's bands with spin–orbit coupling, as our own script fitted them to its levels and r²SCAN's", "program": "The DFT code and BoltzTraP2 26.3.1", "known_error": "In our only tests with gaps over 1 eV in r²SCAN, on three oxides and TiCoSb, whose gaps reach 2.2 eV, it fell short of all 14 measured coefficients, typically by a third."}, "notes": ["BoltzTraP2 interpolated the bands from 228 k-points that symmetry leaves distinct, and misses further points near the edges by about 1 meV.", "Each mass is that of one parabolic band with as many holes and the same conductivity or Seebeck coefficient.", "The values without an axis are for grains of all orientations side by side.", "While one sign of carrier conducts, the coefficient depends on how the relaxation time changes with energy, and not on its length. The second set of values has scattering in proportion to the density of states, which in doped crystals missed measurements by more, nearly always falling short, and sometimes had the wrong sign.", "The highest power factor is sought among the dopings of 10¹⁷ to 10²¹ per cm³ that give the coefficient the carriers' own sign, and leave the Fermi level within 0.5 eV of the gap.", "Doping only moves the Fermi level in the static crystal's bands, which is crude at 10²¹ per cm³. Phonon drag and polarons are left out, and whether the crystal can be so doped or so heated isn't calculated.", "The remaining notes are on the crystal's structure and ground state.", "The gap in r²SCAN is typically 20 to 30% too narrow, by our tests."], "values": {"net_doping_per_cm3": [1e+18, 1e+19, 1e+20, 1e+21], "seebeck_coefficient_microvolt_per_K": {"300 K": [660, 462, 268, 101], "600 K": [741, 543, 345, 154], "900 K": [780, 582, 384, 188]}, "seebeck_coefficient_with_scattering_by_density_of_states_microvolt_per_K": {"300 K": [596, 399, 208, 47], "600 K": [685, 487, 290, 104], "900 K": [736, 538, 340, 148]}, "seebeck_coefficient_by_axis_microvolt_per_K": {"a": {"300 K": [666, 468, 273, 102], "600 K": [740, 542, 344, 150], "900 K": [772, 574, 376, 177]}, "b": {"300 K": [616, 418, 226, 108], "600 K": [761, 563, 369, 207], "900 K": [853, 655, 458, 275]}, "c": {"300 K": [652, 454, 259, 85], "600 K": [732, 534, 337, 149], "900 K": [779, 581, 383, 191]}}, "conductivity_over_relaxation_time_1e18_per_ohm_m_s": {"300 K": [0.018, 0.18, 1.7, 15], "600 K": [0.013, 0.13, 1.3, 11], "900 K": [0.0097, 0.096, 0.95, 8.5]}, "conductivity_over_relaxation_time_by_axis_1e18_per_ohm_m_s": {"a": {"300 K": [0.043, 0.42, 4.2, 37], "600 K": [0.032, 0.32, 3.2, 27], "900 K": [0.023, 0.23, 2.3, 20]}, "b": {"300 K": [0.0044, 0.043, 0.4, 2.3], "600 K": [0.0028, 0.028, 0.27, 2.4], "900 K": [0.0026, 0.026, 0.26, 2.5]}, "c": {"300 K": [0.0063, 0.063, 0.61, 4.8], "600 K": [0.0043, 0.042, 0.42, 3.4], "900 K": [0.0031, 0.031, 0.3, 2.7]}}, "fermi_level_below_the_valence_band_top_eV": {"300 K": [-0.13, -0.07, -0.01, 0.08], "600 K": [-0.33, -0.21, -0.09, 0.05], "900 K": [-0.55, -0.38, -0.2, 0.0]}, "conductivity_mass_in_electron_masses": {"300 K": [1.6, 1.6, 1.6, 1.9], "600 K": [2.2, 2.2, 2.2, 2.5], "900 K": [2.9, 2.9, 3.0, 3.3]}, "seebeck_mass_in_electron_masses": {"300 K": [3.6, 3.6, 3.7, 3.6], "600 K": [3.4, 3.4, 3.4, 3.2], "900 K": [3.1, 3.1, 3.1, 2.9]}, "highest_power_factor_over_relaxation_time_1e10_W_per_m_K2_s": {"300 K": 17, "600 K": 27, "900 K": 30}, "doping_at_that_power_factor_per_cm3": {"300 K": 4e+20, "600 K": 7e+20, "900 K": 1e+21}, "seebeck_coefficient_at_that_power_factor_microvolt_per_K": {"300 K": 153, "600 K": 182, "900 K": 191}, "gap_of_these_bands_eV": 4.18}, "structure": {"cell": {"a": 8.277, "b": 9.698, "c": 5.081}, "sites": [["Sr", "2a", 0, 0, 0], ["Ge", "4d", 0, 0.3754, 0.4875], ["Ge", "8e", 0.2054, 0.3406, -0.0003], ["N", "4c", 0.1989, 0, 0.5889], ["N", "4d", 0, 0.3088, 0.1457], ["N", "8e", 0.1871, 0.3096, 0.6407]], "relaxed_in": "r²SCAN", "starting_structure": "a guess, made by putting other elements into another crystal's structure, and relaxing or resizing it with learned potentials"}, "ground_state": {"method": "r²SCAN", "program": "dft", "energy_above_hull_meV_per_atom": 0, "magnetic_order": "none"}, "notes_on_the_results": {"notes": ["The bands are r²SCAN's, corrected by a fit to HSE06's own levels at 40 k-points. Near the edges the fit misses a point that is left out of it by about 4 meV, on average.", "The bands have a gap of 4.18 eV, against a gap of 3.42 eV in r²SCAN with spin–orbit coupling.", "Within 0.3 eV of their top, the valence bands have maxima at the zone-boundary point k = (0.5, 0.5, 0) (2 valleys), at the zone-boundary point k = (0, 0.5, 0.5) (2 valleys, 0.11 eV lower) and at the zone-boundary point k = (0, 0.5, 0.5) (2 valleys, 0.24 eV lower). Here k is in the reciprocal axes of the conventional cell. Valleys with a barrier of under 15 meV between them count as one."]}, "run_times": {"this_property": ["r²SCAN+SOC single point with band energies, 7 runs (15 atoms, 45 k-points): from 12 s (bands at 10 k-points) to 52 s (bands at 87 k-points) on 16 vCPUs (AMD EPYC), summing to 3.2 min.", "Gaussian-process model of a hybrid's correction to the bands, 3 runs: 2 s each on 4 vCPUs (AMD EPYC), summing to 6 s.", "HSE06+SOC single point with band energies, 2 runs (15 atoms, 24 k-points, light settings): 2.9 min (bands at 18 k-points) and 2.9 min (bands at 12 k-points) on 16 vCPUs (AMD EPYC).", "BoltzTraP2, band interpolation and Boltzmann transport (15 atoms, 18 bands, 228 irreducible k-points): 8 s on 4 vCPUs (AMD EPYC).", "BoltzTraP2, band interpolation and search for valleys (15 atoms, 18 bands, 228 irreducible k-points): 3 s on 4 vCPUs (AMD EPYC).", "Together these used 2.4 vCPU-hours."]}}